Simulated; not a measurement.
{"reaction": "Sn(iPr-amd)2 → Sn(iPr-amd) + iPr-amd", "what": "Loss of iPr-amd from bis(N,N'-diisopropylacetamidinato)tin as a radical, in the gas", "ligands": {"iPr-amd": "N,N'-diisopropylacetamidinato"}, "about": "Each species is calculated as one uncharged molecule in vacuum, in its lowest form found, whatever its form in a real solid, liquid or vapour. Molecules are chosen to fill series, and some have never been made.", "series": ["Loss of iPr-amd from M(iPr-amd)2 as a radical, in the gas", "Loss of X from SnX2 as a radical, in the gas"], "method": {"program": "The DFT code, in Gaussian basis sets, with all electrons and scalar relativity (X2C).", "structures": "Shapes, conformers and spins were searched with the learned potential OrbMol-v2. The lowest few of each spin were then relaxed in PBE0-D3(BJ), which also gave the harmonic vibrations. That used x2c-TZVPPall on C and H, and the energies' basis on other atoms.", "energies": "Single points on those structures, each with a search for lower electronic states, in x2c-TZVPPall (quadruple zeta from K on) with added diffuse functions, and with no counterpoise correction. Open shells are unrestricted, and so is a singlet where that lowers it. Each species has the spin that is lowest in ωB97M-V, which is the main method. ωB97M(2) is a double hybrid.", "thermal_terms": "An ideal gas at 1 bar, of rigid rotors with PBE0-D3(BJ)'s unscaled harmonic vibrations. The entropy of modes under about 100 cm⁻¹ is damped by Grimme's formula. Only one conformer counts, so entropies and free energies of floppy molecules are rough. All the methods share these terms, and the spin–orbit shift.", "charges_and_bond_orders": "Intrinsic charges and spin populations come from the DFT code's own form of intrinsic atomic orbitals, and bond orders are Wiberg–Mayer indices in similar orbitals.", "spin_orbit_coupling": "Its shift is that of self-consistent two-component PBE0, in a triple-zeta basis with spin–orbit core potentials on heavy atoms. A light degenerate radical has its first-order lowering instead, and a free F, Cl or Br atom has its hydride's shift plus that lowering (an atom's from the DFT code's built-in PBE atom)."}, "check_against_measurements": "This reaction counts as unchecked, as the check had too few cases like it. On 36 measured main-group bond enthalpies (nearly all to H, halogens or alkyls, and none of them to Ga or In), ωB97M-V is off by a mean of 10 kJ/mol (3.1%), and passes the marks that were set beforehand.", "check_of_the_search": "Of 139 random reactions that were searched again, with 2.5 times the effort and other random starts, 0 of 263 species and 2 of 32 saddles came out over 4 kJ/mol lower. The largest fall in a barrier was 41 kJ/mol (13%). The reaction enthalpies moved by a mean of 0.1 kJ/mol (0.04%). That leaves out 1 whose repeat hadn't ended.", "products_less_reactants": {"enthalpy_at_298_K_kJ_per_mol": {"ωB97M-V": 307.1, "PBE0-D3(BJ)": 289.9, "r²SCAN-D4": 280.8, "ωB97M(2)": 312.1}, "agreement": "The 4 values agree on its sign. They span 31 kJ/mol, or 10% of ωB97M-V's.", "its_parts_kJ_per_mol": {"ωB97M-V electronic energy": 319.2, "spin–orbit shift": -1.2, "PBE0-D3(BJ) zero-point energy": -11.7, "heating to 298 K": 0.8}, "PBE0-D3(BJ)_entropy_at_298_K_J_per_mol_K": 240, "ωB97M-V_Gibbs_energy_at_1_bar_kJ_per_mol": {"298 K": 236, "500 K": 186, "700 K": 137}, "D3(BJ)_dispersion's_part_of_PBE0's_value_kJ_per_mol": 40.6}, "the_broken_bond_in_PBE0-D3(BJ)": {"ligand": "iPr-amd", "binds": "by 2 of its 2 possible donor atoms", "distances_Å": {"Sn–N": [2.196, 2.402]}, "sum_of_those_bonds'_orders": 0.94, "ligand's_intrinsic_charge_e": -0.34, "ligand's_Bader_charge_e": -0.61, "electronic_energy_to_part_the_unrelaxed_fragments_kJ_per_mol": 351, "their_relaxation_afterwards_kJ_per_mol": {"the rest": -16, "the ligand": -34}}, "ceilings_on_the_rate": {"method": "A rough ceiling, as no path was searched: the equilibrium constant, times the rate at which the two products would rejoin if every collision of hard spheres 5 Å across did so, and at most kT/h. A barrier to rejoining, a change of spin or the need to line up makes the real rate lower, perhaps by powers of ten. It's the forward rate alone, in the high-pressure limit, so a small molecule at a reactor's pressure can be far slower, and a surface far faster. The rates aren't checked against measurements, and an error of 10 kJ/mol changes one 8-fold at 300 °C. The methods share their entropies, whose error can be tenfold too, and isn't in the spread.", "200 °C": {"log10_of_the_rate_per_s": {"ωB97M-V": -11.7, "PBE0-D3(BJ)": -9.8, "r²SCAN-D4": -8.8, "ωB97M(2)": -12.2}, "spread_across_methods_in_powers_of_ten": 3.5, "in_ωB97M-V": {"set_by": "the products' parting", "ΔH_kJ_per_mol": 305, "log10_of_the_prefactor_of_exp(−ΔH/RT)_per_s": 22.0}}, "300 °C": {"log10_of_the_rate_per_s": {"ωB97M-V": -5.8, "PBE0-D3(BJ)": -4.2, "r²SCAN-D4": -3.4, "ωB97M(2)": -6.2}, "spread_across_methods_in_powers_of_ten": 2.9, "in_ωB97M-V": {"set_by": "the products' parting", "ΔH_kJ_per_mol": 304, "log10_of_the_prefactor_of_exp(−ΔH/RT)_per_s": 21.9}}, "400 °C": {"log10_of_the_rate_per_s": {"ωB97M-V": -1.6, "PBE0-D3(BJ)": -0.3, "r²SCAN-D4": 0.4, "ωB97M(2)": -2.0}, "spread_across_methods_in_powers_of_ten": 2.4, "in_ωB97M-V": {"set_by": "the products' parting", "ΔH_kJ_per_mol": 303, "log10_of_the_prefactor_of_exp(−ΔH/RT)_per_s": 21.9}}}, "species": [{"species": "Sn(iPr-amd)2", "name": "bis(N,N'-diisopropylacetamidinato)tin", "formula": "C16H34N4Sn", "spin": "singlet", "spins_tried": ["singlet", "triplet"], "starts_relaxed": {"by the learned potential": 66, "by DFT, until clearly higher": 3}, "in_PBE0-D3(BJ)": {"bonds_to_the_centre": [{"ligand": "iPr-amd", "count": 2, "binds": "by 2 of its 2 possible donor atoms", "distances_Å": {"Sn–N": [2.196, 2.402]}, "sum_of_those_bonds'_orders": 0.94, "ligand's_intrinsic_charge_e": -0.34}], "angles_degrees": {"N–Sn–N": [57, 92, 96, 136]}, "centre's_charge_e": {"intrinsic": 0.68, "Bader": 1.23}, "dipole_moment_D": 1.83, "highest_filled_level_eV": -5.48, "orbital_gap_eV": 5.2, "zero_point_energy_kJ_per_mol": 1283.8, "entropy_at_298_K_J_per_mol_K": 734, "strongest_harmonic_infrared_bands_[cm⁻¹,km/mol]": [[1255, 145], [1533, 201], [1596, 866], [3120, 169], [3130, 221]], "atoms_Å": "Sn 0.000 0.000 0.000; C -1.359 -3.445 -1.605; C -0.082 -3.307 -0.783; C -0.314 -3.671 0.674; N 0.441 -1.966 -0.876; C 1.462 -1.612 -1.648; C 2.315 -2.632 -2.346; N 1.643 -0.314 -1.723; C 2.846 0.287 -2.257; C 3.143 1.569 -1.494; C 2.730 0.561 -3.753; H -1.764 -4.458 -1.538; H -2.108 -2.742 -1.238; H -1.166 -3.218 -2.655; H 0.656 -4.010 -1.184; H 0.620 -3.630 1.237; H -0.733 -4.675 0.768; H -1.013 -2.966 1.125; H 1.714 -3.185 -3.071; H 3.141 -2.169 -2.877; H 2.718 -3.356 -1.635; H 3.706 -0.380 -2.103; H 3.265 1.365 -0.429; H 2.323 2.282 -1.605; H 4.054 2.040 -1.866; H 2.527 -0.357 -4.307; H 1.913 1.256 -3.952; H 3.653 0.998 -4.141; C -2.580 -0.846 2.684; C -3.283 -0.847 1.335; C -3.990 -2.176 1.093; N -2.319 -0.551 0.298; C -2.612 0.137 -0.781; C -4.008 0.461 -1.230; N -1.547 0.547 -1.460; C -1.601 1.149 -2.770; C -0.699 2.372 -2.814; C -1.222 0.135 -3.844; H -3.286 -1.054 3.490; H -1.799 -1.610 2.711; H -2.108 0.119 2.874; H -4.050 -0.061 1.377; H -4.726 -2.373 1.875; H -4.505 -2.179 0.130; H -3.270 -2.996 1.086; H -4.207 -0.012 -2.193; H -4.136 1.537 -1.360; H -4.750 0.106 -0.520; H -2.624 1.487 -2.970; H 0.326 2.084 -2.577; H -1.022 3.116 -2.084; H -0.705 2.830 -3.805; H -0.212 -0.233 -3.660; H -1.903 -0.718 -3.824; H -1.258 0.583 -4.840"}}, {"species": "Sn(iPr-amd)", "name": "(N,N'-diisopropylacetamidinato)tin", "formula": "C8H17N2Sn", "spin": "doublet", "⟨S²⟩_in_ωB97M-V": 0.754, "spins_tried": ["doublet", "quartet"], "starts_relaxed": {"by the learned potential": 66, "by DFT, until clearly higher": 4}, "in_PBE0-D3(BJ)": {"bonds_to_the_centre": [{"ligand": "iPr-amd", "count": 1, "binds": "by 2 of its 2 possible donor atoms", "distances_Å": {"Sn–N": [2.211, 2.213]}, "sum_of_those_bonds'_orders": 1.19, "ligand's_intrinsic_charge_e": -0.26}], "angles_degrees": {"N–Sn–N": [59]}, "centre's_charge_e": {"intrinsic": 0.26, "Bader": 0.6}, "centre's_intrinsic_spin_population": 0.95, "dipole_moment_D": 3.08, "highest_filled_level_eV": -3.9, "orbital_gap_eV": 2.64, "zero_point_energy_kJ_per_mol": 639.3, "entropy_at_298_K_J_per_mol_K": 507, "strongest_harmonic_infrared_bands_[cm⁻¹,km/mol]": [[1360, 112], [1460, 83], [1568, 403], [3121, 84], [3124, 87]], "atoms_Å": "Sn 0.000 0.000 0.000; C 0.260 3.235 -1.735; C 0.302 3.410 -0.227; C 1.691 3.833 0.235; N -0.111 2.176 0.391; C -0.535 2.035 1.638; C -0.820 3.162 2.578; N -0.668 0.759 1.966; C -1.252 0.276 3.192; C -0.621 -1.058 3.550; C -2.767 0.149 3.073; H 0.958 2.450 -2.042; H 0.549 4.156 -2.243; H -0.740 2.952 -2.066; H -0.409 4.206 0.034; H 1.998 4.766 -0.244; H 1.720 3.979 1.316; H 2.419 3.058 -0.017; H -0.085 3.172 3.387; H -0.782 4.123 2.071; H -1.805 3.047 3.032; H -1.026 0.983 4.002; H -1.036 -1.451 4.480; H -0.817 -1.790 2.761; H 0.459 -0.960 3.661; H -3.018 -0.558 2.279; H -3.207 -0.208 4.007; H -3.226 1.106 2.821"}}, {"species": "iPr-amd", "name": "the neutral radical of the N,N'-diisopropylacetamidinato ligand", "formula": "C8H17N2", "smiles": "CC([N]C(C)C)=NC(C)C", "spin": "doublet", "⟨S²⟩_in_ωB97M-V": 0.785}], "run_times": ["search over shapes, conformers and spins, with the learned potential OrbMol-v2, 3 runs (27 to 55 atoms): 97 to 1,386 s each on 4 vCPUs (AMD EPYC).", "PBE0-D3(BJ) relaxations and vibrations, in the DFT code (55 atoms): 1,082 s on 32 vCPUs (AMD EPYC).", "single points in four functionals, with PBE0's charges and bond orders, in the DFT code (55 atoms): 378 s on 32 vCPUs (AMD EPYC).", "PBE0-D3(BJ) relaxations and vibrations, in the DFT code (28 atoms): 745 s on 16 vCPUs (AMD EPYC).", "single points in four functionals, with PBE0's charges and bond orders, in the DFT code (28 atoms): 230 s on 16 vCPUs (AMD EPYC).", "PBE0-D3(BJ) relaxations and vibrations, in the DFT code (27 atoms): 157 s on 8 vCPUs (AMD EPYC).", "single points in four functionals, with PBE0's charges and bond orders, in the DFT code (27 atoms): 99 s on 8 vCPUs (AMD EPYC).", "PBE0 single points without and with spin–orbit coupling, in the DFT code (55 atoms): 64 s on 16 vCPUs (AMD EPYC).", "PBE0 single points without and with spin–orbit coupling, in the DFT code, 2 runs (27 to 28 atoms): 185 to 271 s each on 8 vCPUs (AMD EPYC).", "PBE0-D3(BJ) single points of the two unrelaxed fragments, in the DFT code (28 atoms): 28 s on 16 vCPUs (AMD EPYC)."]}